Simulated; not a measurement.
{"step": "Ta((CH3)3CN)* → Ta(CH3C(CH2)(CH3)N)* + H*", "face": "Al₃Ta(110)", "about": "Part of a network of reactions for the thermal atomic layer deposition of Al3Ta on itself. The slab was cut from the crystal at rev-vdW-DF2's lattice (a = 3.846, c = 8.550 Å), and is 8.1 Å thick, with its lowest 57% of atoms held and Al outermost. In rev-vdW-DF2 it had the lowest surface energy of 23 endings of 9 low-index faces that aren't polar, each in its smallest cell, at chemical potentials midway between those of the film's equilibria with its two neighbouring solids. In rev-vdW-DF2's tests of this slab with Cl, CO and an adatom, a finer k-mesh than the energies' moved an energy of adsorption by up to 0.01 eV (0.7%), a wider cell (where the site was the same) by 0.01 eV (0.6%), and more held layers by 0.04 eV (2.3%), where the percentages are of those energies' mean size.", "method": "Plane-wave PAW DFT in our DFT code. rev-vdW-DF2 made the structures and vibrations, from starts that learned potentials proposed, and r²SCAN+rVV10, optB88-vdW and RPBE are single points on those structures. optB88-vdW is close kin to rev-vdW-DF2, so their agreement shows little, and RPBE has no dispersion, so it binds large fragments too weakly. A star marks what is adsorbed. Each fragment is alone in its cell on a clean face, where a film that grows is crowded and rough. Energies are electronic, with no zero-point energy unless they say so. The slab is Al66Ta18, with its lowest 48 atoms held, in a cell of 1.40 nm² by 27.5 Å, with a dipole correction. Its k-mesh is 2×2 shifted for structures and 3×3 for energies, which are extrapolated from a Gaussian smearing of 0.2 eV. Each energy had a search for lower electronic states. rev-vdW-DF2's also tested for a magnet, and the other methods have spin only where it found one. Wavenumbers are with the slab held still, so by the reduced mass the stretch of a bond to one of its atoms is too low, by up to about half where that atom is much the lighter. Reactants and products are each at their lowest found, and apart, from runs that aren't among those timed here. Atoms count as bonded within 1.22 times the sum of their covalent radii plus 0.1 Å, and hollows of different stacking aren't told apart.", "search": "The learned potential PET-MAD began 18 scans and 40 guesses with the bonds half made, and refined the lowest, which it also tried at 24 other places. Another learned potential climbed from 32 copies of the lowest tops. DFT tried 3 of the lowest paths, and a lower one may exist. Moves between sites and conformers are taken to be faster than the step. One calculator jumped between all these structures, which is the likely cause of any warning on its trajectory's energy.", "known_errors": ["Against 15 barriers of small molecules on Ru, Rh, Ir and NiAl, derived from measurements (three are those of functionals that match molecular beams, one of them RPBE), the mean absolute error was 0.41 eV (46% of the mean size) in rev-vdW-DF2, 0.50 (55%) in r²SCAN+rVV10, 0.35 (39%) in optB88-vdW and 0.16 (18%) in RPBE. On average rev-vdW-DF2 put the 7 from the gas 0.56 eV (77%) too low, the 5 splittings on the surface 0.29 eV (31%) too low and the 3 recombinations 0.28 eV (22%) too high. In rev-vdW-DF2, 29 differences between them of over 0.2 eV (0.87 on average) were 58% off, and 86% had the right sign. So rev-vdW-DF2 missed our pass mark (0.2 eV and 25%, with differences under 50% off and 85% right in sign). RPBE met it. Trends between faces are barely tested. No measured case had a halogen, a precursor or a large ligand, or was on Mo or a silicide.", "In all 26 whole reactions that were checked against tabulated enthalpies (of metal halides, carbonyls and RuO₄), all four methods put the way from the gaseous precursor to the film too far uphill, by a mean 1.6 to 1.9 eV a molecule (47% to 57% of the mean size). Their spread doesn't show this error, and how it's shared among the steps is unknown.", "A random 162 steps were searched again on PET-MAD alone, about three times as hard and from another seed. In rev-vdW-DF2 its top was over 0.1 eV lower (about 14% of a typical barrier) in 24, and that much higher in 11. Only 10 of the lower ones were converged saddles that lead to the products, and those were at most 0.5 eV lower.", "As a test of the program alone, VASP made r²SCAN+rVV10 single points on the same structures for 1099 steps of smaller fragments without spin. Its barriers differed from our DFT code's by a mean 0.004 eV (0.6% of their mean size), and by at most 0.03."], "outcome": "The top is a saddle that was converged on DFT's forces, with a negative curvature along its mode. DFT relaxations from its two sides gave the structures before and after it. Those could stop at 0.05 eV/Å, so either may be a shelf and no true minimum.", "top_above_the_reactants_eV": {"rev-vdW-DF2": 0.89, "r²SCAN+rVV10": 0.89, "optB88-vdW": 0.96, "RPBE": 1.13, "range": "0.24 eV, 25% of their mean size (0.07 eV without RPBE)"}, "reaction_energy_eV": {"rev-vdW-DF2": 0.59, "r²SCAN+rVV10": 0.68, "optB88-vdW": 0.57, "RPBE": 0.74, "range": "0.17 eV, 26% of their mean size (0.11 eV without RPBE)", "signs": "agree"}, "rates": {"about": "By transition-state theory, at kT/h over the highest in free energy of the top and the two sides, with no tunnelling, diffusion or count of equivalent paths. Where two fragments meet, a constant is per site, and is to be multiplied by both coverages. The adsorbate's atoms vibrate harmonically on a rigid slab, with imaginary modes and those under 50 cm⁻¹ raised to that, which understates the entropy of what is loosely bound.", "°C": [200, 300, 400], "forward": {"rev-vdW-DF2_zero_point_change_to_the_top_eV": -0.16, "rev-vdW-DF2_prefactor_over_the_top_at_300_°C_per_s": "1.1e+12", "log10_rate_constant_per_s": {"rev-vdW-DF2": [4.3, 5.7, 6.6], "r²SCAN+rVV10": [4.3, 5.7, 6.7], "optB88-vdW": [3.5, 5.1, 6.1], "RPBE": [1.8, 3.6, 4.9], "range": [2.5, 2.1, 1.8], "range_without_RPBE": [0.8, 0.6, 0.6]}}, "backward": {"rev-vdW-DF2_zero_point_change_to_the_top_eV": -0.01, "rev-vdW-DF2_prefactor_over_the_top_at_300_°C_per_s": "1.1e+13", "log10_rate_constant_per_s": {"rev-vdW-DF2": [9.8, 10.4, 10.8], "r²SCAN+rVV10": [10.8, 11.2, 11.5], "optB88-vdW": [8.9, 9.6, 10.2], "RPBE": [8.9, 9.7, 10.2], "range": [1.9, 1.6, 1.3], "range_without_RPBE": [1.9, 1.6, 1.3]}}}, "in_rev-vdW-DF2": {"apart": {"Ta((CH3)3CN)*": "Ta to 5 Al and 1 Ta; N to 1 Al", "Ta(CH3C(CH2)(CH3)N)*": "Ta to 4 Al and 1 Ta; C to 1 Al; N to 1 Al", "H*": "H to 2 Al"}, "along_the_path": {"before": {"eV_against_the_top_on_the_structures_mesh": -0.89, "parting_C7–H10_Å": 1.1, "bonded": "Ta to 5 Al and 1 Ta; N to 2 Al"}, "top": {"eV_against_the_top_on_the_structures_mesh": 0.0, "parting_C7–H10_Å": 1.51, "bonded": "Ta to 5 Al and 1 Ta; N to 2 Al"}, "after": {"eV_against_the_top_on_the_structures_mesh": -0.76, "parting_C7–H10_Å": 2.57, "bonded": "Ta to 4 Al and 1 Ta; H to 1 Al; N to 2 Al"}}, "at_the_top": {"bonds_to_the_slab_Å": {"Ta1–Ta(s)": [2.58], "Ta1–Al(s)": [2.69, 2.71, 2.85, 2.97, 3.19], "N15–Al(s)": [1.92, 1.95]}, "own_bonds_Å": {"Ta1–C6": 2.68, "C2–C6": 1.53, "Ta1–C7": 2.36, "C6–C7": 1.58, "Ta1–H10": 1.85, "C6–C11": 1.53, "Ta1–N15": 2.15, "C6–N15": 1.49}, "bader_charge_e": -1.47, "bader_charges_e": {"Ta1": 0.42, "C2": 0.02, "C6": 0.35, "C7": -0.26, "C11": 0.01, "N15": -1.81}, "work_function_eV": {"clean": 4.01, "with_it": 3.68}, "d_band_centre_of_the_bonded_atoms_when_clean_eV": 0.47, "largest_move_of_a_slab_atom_Å": 0.36, "wavenumbers_cm-1": "1034i 60 72 91 114 131 151 207 233 251 276 330 374 399 482 529 556 592 739 837 868 905 951 973 1066 1087 1128 1157 1224 1341 1360 1382 1407 1424 1437 1439 1715 2860 2925 2937 2966 2994 2996 3000 3013", "structure_Å": "Ta1 0.00 0.00 1.15; C2 -1.28 3.14 3.50; H3 -0.66 4.05 3.44; H4 -2.20 3.32 2.92; H5 -1.56 2.96 4.55; C6 -0.52 1.94 2.93; C7 -1.38 0.62 2.96; H8 -2.45 0.86 2.83; H9 -1.26 0.05 3.89; H10 -1.54 -0.56 2.02; C11 0.79 1.72 3.70; H12 0.60 1.58 4.78; H13 1.32 0.82 3.34; H14 1.46 2.58 3.56; N15 -0.22 2.12 1.48; Ta(s) -0.27 0.11 -1.41; Al(s) 2.43 0.09 -0.91; Al(s) 1.23 -2.24 0.28; Al(s) -1.57 2.29 0.09; Al(s) -1.54 -2.01 0.20; Al(s) 1.20 2.42 0.22"}}, "run_times": ["a search for a fragment's poses with the learned potential PET-MAD (99 atoms): 935 s on 16 vCPUs (AMD EPYC).", "a search for a step's saddles with the learned potential PET-MAD (99 atoms): 1,319 s on 16 vCPUs (AMD EPYC).", "rev-vdW-DF2 search for a saddle and its ends in our DFT code, with the learned potential PET-MAD choosing the steps, 2 runs (99 atoms): 1,273 to 2,172 s each on 16 vCPUs (Intel Xeon).", "rev-vdW-DF2 relaxation of a slab in our DFT code (84 atoms): 35 s on 16 vCPUs (AMD EPYC).", "rev-vdW-DF2 single point on a slab in our DFT code, with a search for lower electronic states, 3 runs (84 to 99 atoms): 17 to 256 s each on 16 vCPUs (AMD EPYC).", "r²SCAN+rVV10 single point on a slab in our DFT code, with a search for lower electronic states, 2 runs (84 to 99 atoms): 101 to 136 s each on 16 vCPUs (AMD EPYC).", "optB88-vdW single point on a slab in our DFT code, with a search for lower electronic states, 2 runs (84 to 99 atoms): 38 to 56 s each on 16 vCPUs (AMD EPYC).", "RPBE single point on a slab in our DFT code, with a search for lower electronic states, 2 runs (84 to 99 atoms): 43 to 150 s each on 16 vCPUs (AMD EPYC, Intel Xeon).", "searches for saddles and their ends with a learned potential, and not DFT (99 atoms): 22 s on one shared H100.", "rev-vdW-DF2 force constants of an adsorbate by finite differences in our DFT code, 3 runs (99 atoms): 669 to 1,939 s each on 16 vCPUs (Intel Xeon)."]}